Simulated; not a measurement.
{"material": "amorphous La₇₃Sr₂₇ oxide", "family": "amorphous high-κ oxides", "design": {"base": "La", "second": "Sr", "second_percent": 27, "third": null, "third_percent": 0, "fourth": null, "fourth_percent": 0, "nitrogen": 0}, "nominal_atomic_percent": {"La": 30.87, "O": 57.72, "Sr": 11.42}, "method": "One cell of this glass, which learned potentials quenched from the melt and DFT then relaxed. One cell's values scatter about the glass's. Springs kept the hot anions from pairing. So fast a quench leaves more disorder than a real glass has, and the composition may really crystallise or unmix. VASP then calculated the cells in r²SCAN+rVV10 at one k-point, without spin. A cell counts as relaxed if no force is over 0.15 eV/Å. A learned potential proposes how the ions follow a strain or a field, and directions in which it slides are pinned. That can leave one cell's modulus a fifth too high. The moduli are Voigt's averages, an upper bound. Neighbours are counted within 1.32 times the cation's usual distance to its three nearest anions, and their means are over the cations. The mean bond length averages each kind of bond's median. The formation energy is from the elements' crystals and molecules, whose runs had their own cutoff and k-meshes, with no correction. The electrons' responses are plain r²SCAN's. The spectrum is of independent electrons on a finer mesh, with the empty bands raised by HSE06's shift. Tauc's line is fitted where α is 30,000 to 200,000 per cm, and no gap is given where it ends well below the cells' lowest transitions. The index is at 633 nm, from ε∞ in a finite field, with that spectrum's dispersion.", "check_against_measurements": {"summary": "Against measurements on dense films and bulk glasses of oxides and oxynitrides, this method's mean error, and its root-mean-square error in a change, were: density 1% low and 5% (45 cases); Young's modulus 18% low and 21% (29 cases); index 1% high and 3% (34 cases); dielectric constant κ 3% low and 37% (76 cases); Tauc gap 13% low and 23% (31 cases, and 1 with no value). Over amorphous materials of all sorts, they were 1% high and 2% for 50 bond lengths, and 1% high and 13% for 53 coordination numbers. No formation energy or thermal conductivity was compared.", "properties": {"density": {"bar": "met", "least_change_taken_as_resolved": "12%"}, "Young's modulus": {"bar": "missed, with an error in a change of 21% (23% among films), against a bar of 11% and 64% for predicting no change", "least_change_taken_as_resolved": "26%"}, "refractive index": {"bar": "missed, with an error in a change of 4.1% among films, against a bar of 3.5% and 19% for predicting no change", "least_change_taken_as_resolved": "7%"}, "dielectric constant κ": {"bar": "missed, with an error in a change of 37% (45% among films), against a bar of 15% and 90% for predicting no change", "least_change_taken_as_resolved": "57%"}, "Tauc gap": {"bar": "missed, with an error in a change of 23%, against a bar of 9% and 39% for predicting no change", "least_change_taken_as_resolved": "26%"}, "mean bond length": {"bar": "missed, with an error in a change of 2.7% among films, against a bar of 2% and 22% for predicting no change", "least_change_taken_as_resolved": "4%"}, "mean coordination number": {"bar": "missed, with an error in a change of 13% (15% among films), against a bar of 10% and 69% for predicting no change", "least_change_taken_as_resolved": "17%"}}}, "known_limit": "In the comparison with measurements, five of nine films with much La or Zr had a calculated κ of 1.6 to 1.8 times the measured one, though two of LaLuO₃ had a third too little. So a rise in κ that comes from adding either may not be real.", "atoms_in_the_cell": {"La": 30, "O": 57, "Sr": 12}, "density_g_per_cm3": 5.648, "youngs_modulus_gpa": 68.123, "mean_coordination": 5.881, "mean_bond_length_angstrom": 2.466, "formation_energy_ev_per_atom": -3.432, "bulk_modulus_gpa": 61.155, "shear_modulus_gpa": 25.915, "failures": [], "structure_from_the_learned_potential": {"cubic_cell_side_angstrom": 12.219, "positions_angstrom": {"La": [[5.407, 8.267, 4.15], [3.222, 7.75, 8.326], [0.142, 12.0, 11.323], [9.874, 2.284, 11.14], [1.597, 6.165, 2.44], [1.758, 11.02, 2.135], [7.925, 8.929, 1.189], [9.48, 2.61, 3.109], [11.753, 0.077, 5.082], [5.911, 5.978, 6.989], [8.199, 11.331, 4.802], [5.451, 10.438, 7.578], [8.705, 5.895, 4.046], [2.692, 2.169, 11.771], [1.79, 11.1, 8.118], [8.825, 2.387, 7.35], [11.737, 4.688, 5.002], [2.775, 4.422, 6.358], [10.392, 10.609, 8.617], [6.313, 2.604, 0.433], [7.492, 11.931, 10.427], [3.975, 5.121, 10.718], [0.888, 2.408, 8.597], [3.502, 0.58, 4.894], [6.549, 3.014, 4.899], [7.181, 8.1, 10.044], [10.441, 5.962, 8.145], [11.673, 8.517, 5.947], [7.492, 4.448, 9.762], [0.568, 2.417, 2.399]], "O": [[6.213, 7.767, 1.992], [3.99, 5.438, 8.2], [9.999, 11.948, 10.752], [0.399, 7.103, 4.214], [7.735, 10.772, 2.568], [6.592, 9.827, 5.562], [8.199, 1.728, 9.467], [1.756, 4.33, 4.141], [7.537, 1.067, 5.87], [8.115, 6.407, 8.387], [4.811, 4.508, 0.761], [0.112, 7.112, 0.97], [6.049, 6.185, 10.759], [8.979, 3.778, 5.307], [11.814, 10.477, 0.986], [5.133, 1.699, 3.453], [1.434, 0.762, 0.897], [8.012, 10.147, 8.801], [2.003, 3.781, 1.251], [3.575, 9.899, 8.987], [1.51, 0.672, 3.798], [9.908, 0.271, 3.679], [10.668, 4.625, 2.825], [2.623, 10.005, 0.249], [3.835, 10.862, 3.38], [3.26, 7.671, 2.766], [2.14, 0.393, 9.976], [4.091, 7.49, 5.939], [5.63, 3.266, 10.532], [8.581, 7.342, 11.79], [12.143, 2.113, 10.618], [2.917, 7.22, 10.738], [5.572, 12.162, 9.127], [2.685, 3.279, 9.721], [1.403, 8.855, 7.106], [10.564, 8.298, 8.136], [4.8, 4.448, 5.223], [9.811, 3.932, 9.042], [10.726, 1.904, 1.214], [9.33, 7.446, 2.429], [10.199, 6.548, 5.879], [7.826, 0.877, 0.33], [7.044, 6.959, 5.17], [11.482, 2.406, 4.483], [11.982, 0.279, 7.519], [3.459, 11.088, 6.368], [2.911, 2.162, 6.794], [0.202, 10.265, 9.747], [0.353, 10.159, 4.227], [5.725, 8.119, 8.171], [6.294, 9.822, 11.719], [0.351, 4.527, 7.228], [8.373, 4.009, 11.94], [6.79, 3.588, 7.465], [4.621, 0.977, 0.197], [10.004, 10.324, 6.067], [7.4, 4.052, 2.846]], "Sr": [[4.816, 2.173, 8.553], [9.724, 11.885, 1.334], [3.954, 3.866, 2.874], [4.057, 11.234, 10.924], [8.29, 8.423, 6.817], [11.404, 8.676, 2.568], [4.229, 8.239, 0.52], [10.263, 5.88, 0.695], [6.877, 5.727, 0.865], [2.498, 9.073, 4.883], [5.601, 11.874, 2.012], [0.954, 8.568, 11.407]]}}, "structure_relaxed_by_dft": {"cubic_cell_side_angstrom": 12.17, "positions_angstrom": {"La": [[5.382, 8.276, 4.112], [3.213, 7.72, 8.281], [0.147, 11.958, 11.307], [9.839, 2.281, 11.099], [1.586, 6.115, 2.384], [1.79, 10.956, 2.141], [7.921, 8.893, 1.165], [9.457, 2.598, 3.061], [11.708, 0.086, 5.063], [5.887, 5.947, 6.949], [8.157, 11.292, 4.801], [5.452, 10.416, 7.566], [8.667, 5.861, 4.02], [2.699, 2.164, 11.678], [1.804, 11.088, 8.09], [8.781, 2.366, 7.327], [11.694, 4.677, 4.971], [2.753, 4.396, 6.353], [10.344, 10.605, 8.594], [6.276, 2.607, 0.487], [7.417, 11.908, 10.431], [3.916, 5.108, 10.715], [0.81, 2.445, 8.55], [3.54, 0.586, 4.862], [6.543, 2.993, 4.861], [7.177, 8.069, 9.996], [10.414, 5.939, 8.154], [11.62, 8.478, 5.943], [7.437, 4.417, 9.74], [0.595, 2.417, 2.381]], "O": [[6.184, 7.766, 1.97], [3.993, 5.402, 8.185], [9.931, 11.902, 10.745], [0.38, 7.047, 4.186], [7.738, 10.688, 2.585], [6.568, 9.784, 5.546], [8.135, 1.755, 9.463], [1.746, 4.286, 4.1], [7.429, 1.049, 5.879], [8.077, 6.359, 8.371], [4.794, 4.553, 0.781], [0.104, 7.08, 0.929], [5.989, 6.21, 10.757], [8.943, 3.73, 5.27], [11.788, 10.42, 0.99], [5.171, 1.696, 3.373], [1.491, 0.752, 0.897], [7.94, 10.153, 8.783], [2.001, 3.787, 1.192], [3.553, 9.86, 8.965], [1.544, 0.656, 3.786], [9.84, 0.289, 3.675], [10.675, 4.585, 2.761], [2.616, 9.934, 0.243], [3.869, 10.799, 3.357], [3.223, 7.653, 2.715], [2.164, 0.4, 9.949], [4.055, 7.413, 5.91], [5.543, 3.262, 10.517], [8.599, 7.316, 11.704], [12.11, 2.103, 10.598], [2.842, 7.179, 10.672], [5.529, 12.132, 9.115], [2.606, 3.31, 9.638], [1.394, 8.827, 7.085], [10.507, 8.286, 8.135], [4.764, 4.372, 5.219], [9.826, 3.9, 9.042], [10.718, 1.846, 1.198], [9.285, 7.367, 2.378], [10.137, 6.522, 5.866], [7.776, 0.872, 0.422], [7.003, 6.924, 5.116], [11.451, 2.386, 4.466], [11.878, 0.278, 7.492], [3.469, 11.042, 6.332], [2.866, 2.129, 6.756], [0.196, 10.267, 9.706], [0.353, 10.107, 4.218], [5.721, 8.095, 8.118], [6.295, 9.804, 11.678], [0.32, 4.56, 7.208], [8.345, 4.0, 11.899], [6.78, 3.58, 7.441], [4.634, 0.958, 0.169], [9.959, 10.307, 6.046], [7.378, 4.045, 2.816]], "Sr": [[4.76, 2.17, 8.526], [9.692, 11.814, 1.342], [3.949, 3.864, 2.866], [4.035, 11.173, 10.898], [8.254, 8.376, 6.794], [11.361, 8.61, 2.553], [4.218, 8.163, 0.483], [10.24, 5.833, 0.642], [6.87, 5.721, 0.884], [2.484, 9.012, 4.858], [5.625, 11.794, 1.955], [0.922, 8.558, 11.353]]}}, "run_times": ["melt and quench on the learned potential PET-MAD-S 1.6 (with VASP's single points, to correct its pressure), 6 runs (97 to 99 atoms): 5,028 to 6,441 s each on 4 vCPUs (AMD EPYC, Intel Xeon).", "r²SCAN+rVV10 relaxation in VASP, 6 runs (97 to 99 atoms): 794 to 2,206 s each on 16 vCPUs (AMD EPYC, Intel Xeon).", "r²SCAN response to a field in VASP, 4 runs (97 atoms): 3,451 to 4,556 s each on 16 vCPUs (AMD EPYC).", "r²SCAN response to a field in VASP (again, by damped steps, as the Born charges had missed their sum rule) (97 atoms): 3,034 s on 16 vCPUs (AMD EPYC).", "r²SCAN+rVV10 force constants in VASP, 4 runs (97 atoms): 781 to 1,081 s each on 16 vCPUs (AMD EPYC).", "r²SCAN+rVV10 elastic constants in VASP, 6 runs (97 to 99 atoms): 1,449 to 4,034 s each on 16 vCPUs (AMD EPYC, Intel Xeon).", "HSE06 levels in VASP, 4 runs (97 atoms): 398 to 603 s each on 16 vCPUs (AMD EPYC, Intel Xeon).", "r²SCAN optical spectrum in VASP, 4 runs (97 atoms): 1,466 to 1,970 s each on 16 vCPUs (AMD EPYC, Intel Xeon)."]}